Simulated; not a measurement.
{"formula": "C13H16FN5O2S2", "space_group": "P-1", "property": "electric field gradients and quadrupole couplings", "method": {"name": "r²SCAN+rVV10", "program": "dft", "known_error": "In our tests on 74 crystals, 83 quadrupole couplings of various elements lay typically 10% from the measured ones, and within 25% four times in five, though small ones can be far off."}, "notes": ["The gradients are for atoms at rest. Vzz is the tensor's principal value of largest size. A coupling is the size of eQVzz/h, for the isotope's tabulated quadrupole moment Q (Stone, IAEA, INDC(NDS)-0833, 2021). A site's number counts its element's sites in the structure's order.", "Our tests had no ²H, and no ¹⁴N in a molecule. Where water or a CH₃, NH₃ or NH₄ group turns, a measured coupling is an average, and can be far smaller.", "The remaining notes are on the crystal's structure and ground state.", "In a crystal of molecules, the gap in r²SCAN+rVV10 was typically 35 to 45% narrower than by G₀W₀ in our tests."], "values": {"sites": {"C1": {"Vzz_1e21_V_per_m2": 3.39, "asymmetry": 0.32}, "C2": {"Vzz_1e21_V_per_m2": 0.95, "asymmetry": 0.32}, "C3": {"Vzz_1e21_V_per_m2": -1.69, "asymmetry": 0.7}, "C4": {"Vzz_1e21_V_per_m2": 1.01, "asymmetry": 0.16}, "C5": {"Vzz_1e21_V_per_m2": 2.94, "asymmetry": 0.09}, "C6": {"Vzz_1e21_V_per_m2": 3.73, "asymmetry": 0.21}, "C7": {"Vzz_1e21_V_per_m2": -1.91, "asymmetry": 0.11}, "C8": {"Vzz_1e21_V_per_m2": 2.4, "asymmetry": 0.2}, "C9": {"Vzz_1e21_V_per_m2": 3.32, "asymmetry": 0.2}, "C10": {"Vzz_1e21_V_per_m2": -4.58, "asymmetry": 0.68}, "C11": {"Vzz_1e21_V_per_m2": 2.53, "asymmetry": 0.21}, "C12": {"Vzz_1e21_V_per_m2": 2.94, "asymmetry": 0.42}, "C13": {"Vzz_1e21_V_per_m2": 1.11, "asymmetry": 0.74}, "H1": {"Vzz_1e21_V_per_m2": 2.74, "asymmetry": 0.03, "isotope": "2H", "quadrupole_coupling_size_MHz": 0.19, "highest_NQR_line_MHz": 0.144}, "H2": {"Vzz_1e21_V_per_m2": 2.69, "asymmetry": 0.08, "isotope": "2H", "quadrupole_coupling_size_MHz": 0.186, "highest_NQR_line_MHz": 0.143}, "H3": {"Vzz_1e21_V_per_m2": 2.81, "asymmetry": 0.04, "isotope": "2H", "quadrupole_coupling_size_MHz": 0.194, "highest_NQR_line_MHz": 0.147}, "H4": {"Vzz_1e21_V_per_m2": 2.61, "asymmetry": 0.07, "isotope": "2H", "quadrupole_coupling_size_MHz": 0.18, "highest_NQR_line_MHz": 0.138}, "H5": {"Vzz_1e21_V_per_m2": 2.76, "asymmetry": 0.04, "isotope": "2H", "quadrupole_coupling_size_MHz": 0.19, "highest_NQR_line_MHz": 0.145}, "H6": {"Vzz_1e21_V_per_m2": 3.4, "asymmetry": 0.14, "isotope": "2H", "quadrupole_coupling_size_MHz": 0.235, "highest_NQR_line_MHz": 0.185}, "H7": {"Vzz_1e21_V_per_m2": 2.81, "asymmetry": 0.03, "isotope": "2H", "quadrupole_coupling_size_MHz": 0.194, "highest_NQR_line_MHz": 0.147}, "H8": {"Vzz_1e21_V_per_m2": 2.89, "asymmetry": 0.06, "isotope": "2H", "quadrupole_coupling_size_MHz": 0.2, "highest_NQR_line_MHz": 0.153}, "H9": {"Vzz_1e21_V_per_m2": 2.6, "asymmetry": 0.07, "isotope": "2H", "quadrupole_coupling_size_MHz": 0.18, "highest_NQR_line_MHz": 0.138}, "H10": {"Vzz_1e21_V_per_m2": 2.83, "asymmetry": 0.03, "isotope": "2H", "quadrupole_coupling_size_MHz": 0.196, "highest_NQR_line_MHz": 0.148}, "H11": {"Vzz_1e21_V_per_m2": 3.3, "asymmetry": 0.16, "isotope": "2H", "quadrupole_coupling_size_MHz": 0.228, "highest_NQR_line_MHz": 0.18}, "H12": {"Vzz_1e21_V_per_m2": 2.87, "asymmetry": 0.07, "isotope": "2H", "quadrupole_coupling_size_MHz": 0.198, "highest_NQR_line_MHz": 0.152}, "H13": {"Vzz_1e21_V_per_m2": 2.81, "asymmetry": 0.04, "isotope": "2H", "quadrupole_coupling_size_MHz": 0.194, "highest_NQR_line_MHz": 0.148}, "H14": {"Vzz_1e21_V_per_m2": 2.85, "asymmetry": 0.05, "isotope": "2H", "quadrupole_coupling_size_MHz": 0.197, "highest_NQR_line_MHz": 0.15}, "H15": {"Vzz_1e21_V_per_m2": 2.78, "asymmetry": 0.1, "isotope": "2H", "quadrupole_coupling_size_MHz": 0.192, "highest_NQR_line_MHz": 0.149}, "H16": {"Vzz_1e21_V_per_m2": 2.91, "asymmetry": 0.06, "isotope": "2H", "quadrupole_coupling_size_MHz": 0.201, "highest_NQR_line_MHz": 0.153}, "O1": {"Vzz_1e21_V_per_m2": 12.0, "asymmetry": 0.1, "isotope": "17O", "quadrupole_coupling_size_MHz": 7.46, "highest_NQR_line_MHz": 2.23}, "O2": {"Vzz_1e21_V_per_m2": 11.6, "asymmetry": 0.08, "isotope": "17O", "quadrupole_coupling_size_MHz": 7.21, "highest_NQR_line_MHz": 2.16}, "N1": {"Vzz_1e21_V_per_m2": -8.92, "asymmetry": 0.19, "Vzz_axis": "at 82° to its shortest bond (to C)", "isotope": "14N", "quadrupole_coupling_size_MHz": 4.41, "highest_NQR_line_MHz": 3.51}, "N2": {"Vzz_1e21_V_per_m2": 7.53, "asymmetry": 0.73, "Vzz_axis": "at 44° to its shortest bond (to N)", "isotope": "14N", "quadrupole_coupling_size_MHz": 3.72, "highest_NQR_line_MHz": 3.47}, "N3": {"Vzz_1e21_V_per_m2": -6.31, "asymmetry": 0.46, "Vzz_axis": "at 86° to the line to its nearest atom, an H", "isotope": "14N", "quadrupole_coupling_size_MHz": 3.12, "highest_NQR_line_MHz": 2.69}, "N4": {"Vzz_1e21_V_per_m2": 7.1, "asymmetry": 0.36, "Vzz_axis": "at 35° to its shortest bond (to C)", "isotope": "14N", "quadrupole_coupling_size_MHz": 3.51, "highest_NQR_line_MHz": 2.95}, "N5": {"Vzz_1e21_V_per_m2": -10.4, "asymmetry": 0.09, "Vzz_axis": "at 67° to its shortest bond (to N)", "isotope": "14N", "quadrupole_coupling_size_MHz": 5.16, "highest_NQR_line_MHz": 3.99}, "S1": {"Vzz_1e21_V_per_m2": 18.7, "asymmetry": 0.71, "isotope": "33S", "quadrupole_coupling_size_MHz": 31.5, "highest_NQR_line_MHz": 17.0}, "S2": {"Vzz_1e21_V_per_m2": 3.45, "asymmetry": 0.2, "isotope": "33S", "quadrupole_coupling_size_MHz": 5.79, "highest_NQR_line_MHz": 2.91}, "F": {"Vzz_1e21_V_per_m2": 27.4, "asymmetry": 0.22}}}, "structure": {"cell": {"a": 8.727, "b": 9.851, "c": 9.826, "alpha": 91.05, "beta": 105.74, "gamma": 111.91}, "sites": [["C", "2i", -0.0067, 0.2466, 0.2891], ["C", "2i", 0.061, 0.288, 0.4501], ["C", "2i", 0.252, 0.6859, 0.7917], ["C", "2i", 0.281, 0.0572, 0.7262], ["C", "2i", 0.2707, 0.731, 0.1613], ["C", "2i", 0.2953, 0.9489, 0.8317], ["C", "2i", 0.2816, 0.8216, 0.277], ["C", "2i", 0.3126, 0.6091, 0.1846], ["C", "2i", 0.3332, 0.7925, 0.4162], ["C", "2i", 0.3625, 0.5815, 0.3241], ["C", "2i", 0.3737, 0.6699, 0.4406], ["C", "2i", 0.4091, 0.2006, 0.1494], ["C", "2i", 0.4204, 0.6849, 0.8398], ["H", "2i", -0.0028, 0.196, 0.5024], ["H", "2i", 0.0189, 0.1521, 0.2591], ["H", "2i", 0.0387, 0.3838, 0.4829], ["H", "2i", 0.0579, 0.337, 0.2345], ["H", "2i", 0.1467, 0.0418, 0.6759], ["H", "2i", 0.153, 0.1384, 0.0387], ["H", "2i", 0.1999, 0.3144, 0.4868], ["H", "2i", 0.2273, 0.755, 0.0539], ["H", "2i", 0.2435, 0.9658, 0.9177], ["H", "2i", 0.3381, 0.0472, 0.6427], ["H", "2i", 0.2936, 0.2941, -0.0086], ["H", "2i", 0.3075, 0.5358, 0.0986], ["H", "2i", 0.349, 0.1695, 0.7824], ["H", "2i", 0.3413, 0.864, 0.5051], ["H", "2i", 0.4294, 0.964, 0.878], ["H", "2i", 0.4139, 0.6437, 0.5473], ["O", "2i", 0.0875, 0.9336, 0.1111], ["O", "2i", 0.1887, 0.0176, 0.3703], ["N", "2i", 0.1942, 0.7939, 0.7669], ["N", "2i", 0.2732, 0.4435, 0.8394], ["N", "2i", 0.2744, 0.216, 0.0581], ["N", "2i", 0.4048, 0.0986, 0.2351], ["N", "2i", 0.4201, 0.5505, 0.8662], ["S", "2i", 0.1089, 0.5043, 0.7795], ["S", "2i", 0.226, 0.9748, 0.2457], ["F", "2i", 0.399, 0.4613, 0.3469]], "relaxed_in": "r²SCAN+rVV10", "starting_structure": "a measured one from the Crystallography Open Database"}, "ground_state": {"method": "r²SCAN+rVV10", "program": "dft", "energy_above_hull_meV_per_atom": 274, "magnetic_order": "none"}, "notes_on_the_results": {"notes": ["By Löwdin's projections, N1's p orbital along the axis of Vzz holds 1.56 electrons, and the two across it 1.17 each on average; N2's p orbital along the axis of Vzz holds 1.00 electrons, and the two across it 1.37 each on average; N5's p orbital along the axis of Vzz holds 1.55 electrons, and the two across it 1.07 each on average. These counts move charge from anions to cations, so they compare only between sites with like neighbours, and to about 0.03 electron. In our tests such counts followed large changes of a gradient, but not always those of about 10%.", "The remaining notes are on the crystal's structure and ground state.", "Its volume ends 7% smaller than in the measured structure from which it began. The calculation leaves out thermal and zero-point expansion."]}, "run_times": {"this_property": ["r²SCAN+rVV10 single point with electric field gradients (78 atoms, 60 k-points): 44 s on 16 vCPUs (Intel Xeon).", "r²SCAN+rVV10 single point (78 atoms, 60 k-points): 82 s on 16 vCPUs (Intel Xeon).", "Together these used 34 vCPU-minutes."]}}